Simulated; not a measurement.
{"fragment": "SiI2OH", "formula": "SiHOI2", "face": "tetragonal MoSi₂(110)", "about": "Part of a network of reactions for the thermal atomic layer deposition of MoSi2 on itself. The slab was cut from the crystal at rev-vdW-DF2's lattice (a = 3.215, c = 7.867 Å), and is 6.8 Å thick, with its lowest 50% of atoms held and Mo and Si outermost. In rev-vdW-DF2 its surface energy is 8% above that of the lowest face that was tried, (112), at chemical potentials midway between those of the film's equilibria with its two neighbouring solids. In rev-vdW-DF2's tests of this slab with Cl, CO and an adatom, a finer k-mesh than the energies' moved an energy of adsorption by up to 0.005 eV (0.2%), a wider cell (where the site was the same) by 0.007 eV (0.3%), and more held layers by 0.04 eV (2.1%), where the percentages are of those energies' mean size. The film is taken to be this form of the crystal, though it may grow in another, or be amorphous.", "method": "Plane-wave PAW DFT. rev-vdW-DF2 made the structures and vibrations, from starts that learned potentials proposed, and r²SCAN+rVV10, optB88-vdW and RPBE are single points on those structures. optB88-vdW is close kin to rev-vdW-DF2, so their agreement shows little, and RPBE has no dispersion, so it binds large fragments too weakly. A star marks what is adsorbed. Each fragment is alone in its cell on a clean face, where a film that grows is crowded and rough. Energies are electronic, with no zero-point energy unless they say so. The slab is Mo28Si56, with its lowest 42 atoms held, in a cell of 1.25 nm² by 25 Å, with a dipole correction. Its k-mesh is 2×2 shifted for structures and 3×3 for energies, which are extrapolated from a Gaussian smearing of 0.2 eV. Each energy had a search for lower electronic states. rev-vdW-DF2's also tested for a magnet, and the other methods have spin only where it found one. Free molecules and solids were relaxed in rev-vdW-DF2 too, in cells and meshes of their own, and each method has one cutoff for them and the slab. Atoms count as bonded within 1.22 times the sum of their covalent radii plus 0.1 Å, and hollows of different stacking aren't told apart. Wavenumbers are with the slab held still, so by the reduced mass the stretch of a bond to one of its atoms is too low, by up to about half where that atom is much the lighter.", "search": "The learned potential PET-MAD relaxed 112 starts, which were made by docking it at random sites. It then tried 64 changes to the lowest. Another learned potential relaxed 144 more starts. DFT relaxed 2 of the proposed structures.", "known_errors": ["Against 9 binding energies of H, O and small molecules on Ru, Rh and Ir, derived from measurements, the mean absolute error was 0.33 eV (29% of the mean size) in rev-vdW-DF2, 0.49 (43%) in r²SCAN+rVV10, 0.33 (29%) in optB88-vdW and 0.29 (25%) in RPBE. In rev-vdW-DF2, all of them were too strong. RPBE's error is mostly that of NH₃ and two alkanes, which it binds too weakly or not at all. In rev-vdW-DF2, 7 differences between them of over 0.2 eV (0.61 on average) were 25% off, and 100% had the right sign. So rev-vdW-DF2 missed our pass mark (0.2 eV and 25%, with differences under 50% off and 85% right in sign). Trends between faces are barely tested. No measured case had a halogen, a precursor or a large ligand, or was on Mo or a compound.", "A random 75 early fragments were searched again, about three times as hard and from another seed. In rev-vdW-DF2 that found a state over 0.1 eV lower (3% of a mean formation energy) in 6 of them, by at most 0.8 eV. The larger ones among them had had about 50 to 65 starts on PET-MAD, where later ones have 112."], "first_starts_that_became_something_else_on_PET-MAD": {"SiIOH* + I*": 13, "SiOH* + 2 I*": 12, "OH* + SiI* + I*": 1}, "formation_energy_eV": {"reaction": "H2O(g) + SiH4(g) + 2 HI(g) → SiI2OH* + 3.5 H2(g)", "rev-vdW-DF2": -4.86, "r²SCAN+rVV10": -4.85, "optB88-vdW": -4.87, "RPBE": -3.26, "range": "1.61 eV, 36% of their mean size (0.02 eV without RPBE)", "signs": "agree"}, "in_rev-vdW-DF2": {"bonded": "Si to 1 Mo and 1 Si; I to 1 Mo (×2)", "bonds_to_the_slab_Å": {"Si3–Mo(s)": [2.45], "Si3–Si(s)": [2.87], "I4–Mo(s)": [2.87], "I5–Mo(s)": [2.88]}, "own_bonds_Å": {"O1–H2": 0.97, "O1–Si3": 1.65, "Si3–I4": 2.88, "Si3–I5": 2.92}, "bader_charge_e": -0.48, "bader_charges_e": {"O1": -1.38, "H2": 0.58, "Si3": 1.1, "I4": -0.39, "I5": -0.39}, "work_function_eV": {"clean": 4.45, "with_it": 4.45}, "d_band_centre_of_the_bonded_atoms_when_clean_eV": -0.11, "largest_move_of_a_slab_atom_Å": 0.17, "wavenumbers_cm-1": "35 49 55 80 88 101 102 133 169 174 246 256 731 862 3704", "poses_and_their_eV_above_it_on_the_structures_mesh": [["Si to 1 Mo and 1 Si; I to 1 Mo (×2)", 0.0], ["Si to 1 Mo and 1 Si; I to 1 Mo (×2)", 0.02]], "structure_Å": "O1 0.00 0.00 3.72; H2 -0.36 -0.44 4.51; Si3 -0.44 -0.50 2.21; I4 -0.32 -3.34 2.70; I5 -3.30 -0.83 2.70; Si(s) -1.57 -1.67 -0.15; Mo(s) 0.12 0.27 -0.04; Mo(s) -0.66 -4.07 -0.06; Mo(s) -4.08 -1.11 -0.05"}, "run_times": ["a search for a fragment's poses with the learned potential PET-MAD (89 atoms): 708 s on 16 vCPUs (Intel Xeon).", "relaxations with a learned potential, and not DFT (89 atoms): 22 s on one shared H100.", "rev-vdW-DF2 relaxation of a slab, 3 runs (84 to 89 atoms): 23 to 501 s each on 16 vCPUs (AMD EPYC, Intel Xeon).", "rev-vdW-DF2 single point on a slab, with a search for lower electronic states, 3 runs (84 to 89 atoms): 23 to 342 s each on 16 vCPUs (AMD EPYC).", "r²SCAN+rVV10 single point on a slab, with a search for lower electronic states, 2 runs (84 to 89 atoms): 89 to 560 s each on 16 vCPUs (AMD EPYC, Intel Xeon).", "optB88-vdW single point on a slab, with a search for lower electronic states, 2 runs (84 to 89 atoms): 34 to 191 s each on 16 vCPUs (AMD EPYC, Intel Xeon).", "RPBE single point on a slab, with a search for lower electronic states, 2 runs (84 to 89 atoms): 37 to 54 s each on 16 vCPUs (AMD EPYC, Intel Xeon).", "rev-vdW-DF2 force constants of an adsorbate by finite differences in the DFT code (89 atoms): 400 s on 16 vCPUs (AMD EPYC)."]}